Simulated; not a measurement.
{"formula": "CaGaF5", "space_group": "C2/c", "property": "refractive index and optical absorption", "method": {"name": "r²SCAN by independent particles, moved to HSE06's gap, without excitons, local fields, phonons or spin–orbit coupling", "program": "dft", "known_error": "In our tests on 54 crystals with direct gaps over 1.2 eV, it missed the refractive index measured below the gap by 3% on average, while Abbe numbers were about a quarter too high, and absorption near the edge was often only half the measured."}, "notes": ["The onsets rest on HSE06's gap, which is too narrow in such halides, and leave out excitons, which lower a real edge and so take back part of that error. In our tests on five, that gap lay from 1.5 eV under the measured edge of absorption to 0.3 above it.", "The remaining notes are on the crystal's structure and ground state.", "The gap of a halide in r²SCAN is typically 25 to 35% too narrow, by our tests."], "values": {"refractive_index_at_long_wavelengths": 1.41, "electronic_permittivity": 2.0, "refractive_index_at_589_nm": 1.42, "birefringence_at_long_wavelengths": 0.007, "birefringence_at_589_nm": 0.007, "abbe_number": 100, "onset_of_direct_absorption_at_1_per_μm_eV": 8.84, "onset_above_band_gap_eV": 0.39, "onset_of_direct_absorption_at_10_per_μm_eV": 9.52, "direct_absorption_at_589_nm_per_μm": 0, "efficiency_of_an_ideal_solar_cell_0.5_μm_thick_by_direct_absorption_percent": 0.0}, "structure": {"cell": {"a": 8.915, "b": 6.408, "c": 7.56, "beta": 115.21}, "sites": [["Ca", "4e", 0, 0.4552, 0.25], ["Ga", "4a", 0, 0, 0], ["F", "4e", 0, 0.0739, 0.25], ["F", "8f", 0.0127, 0.2924, 0.9714], ["F", "8f", 0.2271, 0.0206, 0.6173]], "relaxed_in": "r²SCAN", "starting_structure": "a calculated one, made by putting other elements into a structure from the Materials Project or the Crystallography Open Database and relaxing it with the learned potential PET-OMat"}, "ground_state": {"method": "r²SCAN", "program": "dft", "energy_above_hull_meV_per_atom": 0, "magnetic_order": "none"}, "notes_on_the_results": {"notes": ["Every transition is moved up by 1.48 eV, which makes the least direct gap 8.46 eV, as in HSE06. That is also its band gap.", "The transition across r²SCAN's least direct gap, at Γ, is forbidden or nearly so: its Kane energy 2|p|²/m is under 0.01 eV. The first transition at that point whose mean Kane energy is 1 eV or more lies 0.32 eV higher.", "Direct absorption that is under 1 per μm, but can still matter in a thick piece, begins at the least direct gap of 8.46 eV.", "Some polarisation reaches 1 per μm at 8.79 eV, and at 9.13 eV all of them do, a spread of 0.34 eV. The first polarisation lies along b and the last perpendicular to the bc plane, 90° apart.", "Up to 15 eV, the mean ε₂, smoothed, has a peak of 2.1 at 13.2 eV."]}, "run_times": {"this_property": ["HSE06 single point with band energies (14 atoms, 32 k-points, bands at 2 k-points): 17 s on 16 vCPUs (AMD EPYC).", "r²SCAN single point with independent-particle optics, 2 runs (14 atoms, 100 k-points): 21 s (1 k-point for the optics, 42 empty bands) and 4.8 min (59 empty bands) on 4 vCPUs (AMD EPYC).", "Together these used 25 vCPU-minutes."]}}